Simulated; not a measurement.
{"formula": "La2SnO5", "space_group": "Pnma", "property": "surface energy and band edges", "of": {"face": "(1 0 1)", "termination": "O, with O (out of LaO) at 0.12 Å, La (out of LaO) at 0.71 Å and La at 1.31 Å beneath it as cut"}, "method": {"name": "r²SCAN on a slab", "program": "dft"}, "notes": ["The cut isn't flat, but goes round some atoms.", "The cut breaks 11.3 La–O (2.31 to 2.98 Å) and 2.8 Sn–O (2.07 Å) bonds per nm², for the two new faces together.", "The slab is bare and stoichiometric. A learned potential (PET-OMat) chose its cut and starting positions, from which r²SCAN relaxed it, with its middle held.", "The values leave out spin–orbit coupling.", "The remaining notes are on the crystal's structure and ground state.", "The gap in r²SCAN is typically 20 to 30% too narrow, by our tests."], "caution": "Some of these results are doubtful; see the notes after them.", "values": {"surface_energy_J_per_m2": null, "ionisation_energy_eV": null, "electron_affinity_eV": null}, "structure": {"cell": {"a": 7.729, "b": 3.896, "c": 16.436}, "sites": [["La", "4c", 0.1204, 0.25, 0.0824], ["La", "4c", 0.1321, 0.25, 0.7445], ["Sn", "4c", 0.1185, 0.25, 0.4286], ["O", "4c", 0.2828, 0.25, 0.3295], ["O", "4c", 0.3448, 0.25, 0.4959], ["O", "4c", 0.3914, 0.25, 0.6719], ["O", "4c", 0.4137, 0.25, 0.9662], ["O", "4c", 0.4122, 0.25, 0.15]], "relaxed_in": "r²SCAN", "starting_structure": "a calculated one from the Alexandria database", "slab": {"atoms": 96, "thickness_A": 21.0, "surface_cell": {"a": 3.9, "b": 18.16, "gamma": 90.0}}}, "ground_state": {"method": "r²SCAN", "program": "dft", "energy_above_hull_meV_per_atom": 54, "magnetic_order": "none"}, "notes_on_the_results": {"notes": ["More than 3.5 Å below the face, neighbouring atoms move 0.5 Å against each other as the slab relaxes, so it may no longer be a piece of this crystal. So its figures are unreliable, and none is given as a value."], "on_the_method": {"known_error": "None applies, since it gives no value."}}, "run_times": {"this_property": ["The learned potential PET-OMat, first guess at the structure, which DFT may not use (32 atoms): 10 s on 4 vCPUs (AMD EPYC).", "The learned potential PET-OMat, screening and relaxations of candidate slabs, 4 runs: from 98 s (at most 128 atoms, 1 face) to 14 min (at most 128 atoms, 15 faces) on 16 vCPUs (AMD EPYC), summing to 24 min.", "r²SCAN relaxation in a fixed cell, 2 runs (64 atoms, 5 k-points, cell with vacuum): 2.9 min (7 steps) and 15 min (16 steps) on 4 vCPUs.", "r²SCAN relaxation in a fixed cell, 8 runs (cell with vacuum): from 26 s (32 atoms, 15 k-points, 7 steps) to 1.9 min (96 atoms, 12 k-points, 8 steps) on 16 vCPUs, summing to 8.3 min.", "r²SCAN single point, 4 runs: from 17 s (32 atoms, 8 k-points, cell with vacuum) to 3.8 min (64 atoms, 12 k-points, cell with vacuum) on 4 vCPUs (Intel Xeon), summing to 5.2 min.", "r²SCAN single point, 11 runs: from 6 s (32 atoms, 18 k-points, cell with vacuum) to 1.9 min (96 atoms, 12 k-points, cell with vacuum) on 16 vCPUs, summing to 6.8 min.", "r²SCAN single point (64 atoms, 12 k-points, cell with vacuum): 4 s on one H100 GPU.", "r²SCAN single point (32 atoms, 48 k-points): 40 s on 4 vCPUs (Intel Xeon 6975P-C).", "r²SCAN single point with band energies, 5 runs (cell with vacuum): from 59 s (96 atoms, 12 k-points, bands at 15 k-points) to 2.7 min (96 atoms, 16 k-points, bands at 21 k-points) on 16 vCPUs, summing to 9.9 min.", "r²SCAN single point with band energies (32 atoms, 18 k-points, bands at 1 k-point): 13 s on 4 vCPUs (Intel Xeon).", "HSE06 single point with band energies (32 atoms, 18 k-points, bands at 2 k-points): 36 s on 16 vCPUs (AMD EPYC).", "HSE06 single point, 3 runs (cell with vacuum): from 21 s (32 atoms, 8 k-points) to 80 s (64 atoms, 4 k-points) on 16 vCPUs (AMD EPYC), summing to 2.6 min.", "Together these used 16 vCPU-hours and 4 s of an H100.", "These runs were for 5 cuts of its faces together."]}}